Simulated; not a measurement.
{"material": "amorphous Er₀.₈Ti₀.₂O₀.₉₇N₀.₄₂ on Ge", "family": "amorphous insulators on silicon, germanium and other cubic channels", "design": {"channel": "Ge", "host": "Er", "guest": "Ti", "share": 0.2, "nitrogen": 0.3}, "what": "one periodic stack of amorphous Er₀.₈Ti₀.₂O₀.₉₇N₀.₄₂ and Ge(001), with two interfaces", "formula": "Er43Ti11Ge88N27O62", "method": "A stack is periodic, with two abrupt interfaces on Ge(001), and has no native oxide, interlayer, hydrogen or fixed charge. The insulator has just enough extra anions to take the electrons of the faces' cut bonds. The insulator was melted and quenched between the faces by the learned potential PET-MAD, with every mass set to 25 u, under restraints that keep the channel whole, its back bonds free of anions, the anions apart and the film unpolarised. Then r²SCAN relaxed it for up to about eight steps at one k-point, with the channel's inner planes held, and lined up the two sides by the potentials at their atoms. The insulator's edges are medians over 6 cells of the glass alone, which PET-MAD quenched and r²SCAN relaxed. They are from PBE0 with 1/ε∞ of exact exchange, in one snapshot of PET-MAD's zero-point and 300 K vibrations. The channel's edges are HSE06's at r²SCAN's lattice, with the valence edge raised as spin–orbit coupling raises r²SCAN's. The code is our DFT code, but for the channel's lattice and spin–orbit shift and the glass's ε∞, which are VASP's.", "check_against_measurements": {"summary": "This method failed its check, against internal photoemission from one group on 12 channels and photoemission from seven groups on silicon. Between channels, a change in the insulator's conduction edge over the channel's valence edge was 0.68 eV off (root mean square), where 0.5 was allowed and predicting no change gives 0.70. A change of insulator was 0.69 eV off for electrons, against 0.64, and 0.87 for holes, against 0.92. Without silica, both were about twice as far off as predicting no change. Against internal photoemission, the conduction edges of insulators other than silica lay 0.5 eV too low on silicon, on average, and 0.5 eV too high on germanium. Barriers for holes were 0.7 eV too high on average, and Al₂O₃'s and HfO₂'s on silicon 0.9 to 2.3 eV too high. Nine of the alloy channels weren't compared, SiGe among them. The channel's gap, which the barrier for electrons subtracts, is unchecked, as are the density, the permittivity and the bonds.", "properties": {}}, "known_limit": "Where our DFT code holds a lanthanide's 4f shell in the core, it uses pslibrary's PAW files with an added f projector. That projector was set by agreement with VASP, so a repeat in VASP isn't wholly independent.", "caveats": ["The potential feels no long-range field, and it sets where the ions near the interface end up, and so the interface's dipole. Melting eight pairs again in r²SCAN moved their mean barriers by up to 0.7 eV, and the standard errors leave that out.", "A stack has a gap if r²SCAN gives it over 0.3 eV at its one k-point. The others are averaged in, and the mean is unsound if they are the majority.", "The learned potential treated Er as Y. DFT has Er with its 4f shell in the core, so the edges leave out any 4f levels.", "By our own rule, a cell is partly crystallised if its cations' strongest Bragg peak is over half a perfect crystal's. Glassy ones have 0.15 to 0.4 of it, and some lie between.", "The hybrid's gaps of these glasses can miss those of real films by about 2 eV either way. Silica's is 9.9 eV against a measured 8.9 (Afanas'ev and Stesmans, 2000)."], "this_stack": {"electron_barrier_ev": 2.118, "hole_barrier_ev": 1.431, "r2scan_gap_at_one_k_point_ev": 0.446}, "mean_of_all_stacks": {"electron_barrier_ev": null, "hole_barrier_ev": null, "percent_with_a_gap": 40.0}, "partly_crystallised": false, "strongest_bragg_peak_of_the_cations": 0.246, "mean_atom_of_the_channel_faces": {"bonds_to_insulator_anions": 1.875, "bonds_to_insulator_cations": 0.0, "bonds_along_the_face": 0.125, "share_with_under_four_bonds": 0.062}, "largest_force_left_ev_angstrom": 0.082, "quench_ps": 13.8, "structure_from_learned_potential": {"lattice_angstrom": [[11.361, 0.0, 0.0], [0.0, 11.361, 0.0], [0.0, 0.0, 32.806]], "sites_fractional": [["Ge", 0.9775, 0.9646, 0.4378], ["Ge", 0.2951, 0.2812, 0.4261], ["Ge", 0.0, 0.5169, 0.4356], ["Ge", 0.2372, 0.7182, 0.4457], ["Ge", 0.5121, 0.0291, 0.4234], ["Ge", 0.7011, 0.2365, 0.4471], ["Ge", 0.4551, 0.4477, 0.4306], ["Ge", 0.7521, 0.7912, 0.4328], ["Ge", 0.1212, 0.376, 0.3928], ["Ge", 0.3749, 0.1337, 0.3804], ["Ge", 0.1283, 0.862, 0.3952], ["Ge", 0.3715, 0.6203, 0.3936], ["Ge", 0.6244, 0.368, 0.3902], ["Ge", 0.8685, 0.1316, 0.3997], ["Ge", 0.6248, 0.8862, 0.384], ["Ge", 0.8694, 0.6376, 0.3912], ["Ge", 0.9957, 0.2464, 0.3503], ["Ge", 0.2434, 0.9942, 0.3476], ["Ge", 0.0015, 0.7512, 0.3472], ["Ge", 0.2463, 0.5006, 0.3477], ["Ge", 0.5067, 0.2549, 0.3425], ["Ge", 0.7587, 0.0105, 0.347], ["Ge", 0.4972, 0.7471, 0.348], ["Ge", 0.7497, 0.5023, 0.3483], ["Ge", 0.125, 0.125, 0.303], ["Ge", 0.375, 0.375, 0.303], ["Ge", 0.125, 0.625, 0.303], ["Ge", 0.375, 0.875, 0.303], ["Ge", 0.625, 0.125, 0.303], ["Ge", 0.875, 0.375, 0.303], ["Ge", 0.625, 0.625, 0.303], ["Ge", 0.875, 0.875, 0.303], ["Ge", 0.0, 0.0, 0.2597], ["Ge", 0.25, 0.25, 0.2597], ["Ge", 0.0, 0.5, 0.2597], ["Ge", 0.25, 0.75, 0.2597], ["Ge", 0.5, 0.0, 0.2597], ["Ge", 0.75, 0.25, 0.2597], ["Ge", 0.5, 0.5, 0.2597], ["Ge", 0.75, 0.75, 0.2597], ["Ge", 0.125, 0.375, 0.2164], ["Ge", 0.375, 0.125, 0.2164], ["Ge", 0.125, 0.875, 0.2164], ["Ge", 0.375, 0.625, 0.2164], ["Ge", 0.625, 0.375, 0.2164], ["Ge", 0.875, 0.125, 0.2164], ["Ge", 0.625, 0.875, 0.2164], ["Ge", 0.875, 0.625, 0.2164], ["Ge", 0.0, 0.25, 0.1731], ["Ge", 0.25, 0.0, 0.1731], ["Ge", 0.0, 0.75, 0.1731], ["Ge", 0.25, 0.5, 0.1731], ["Ge", 0.5, 0.25, 0.1731], ["Ge", 0.75, 0.0, 0.1731], ["Ge", 0.5, 0.75, 0.1731], ["Ge", 0.75, 0.5, 0.1731], ["Ge", 0.125, 0.125, 0.1299], ["Ge", 0.375, 0.375, 0.1299], ["Ge", 0.125, 0.625, 0.1299], ["Ge", 0.375, 0.875, 0.1299], ["Ge", 0.625, 0.125, 0.1299], ["Ge", 0.875, 0.375, 0.1299], ["Ge", 0.625, 0.625, 0.1299], ["Ge", 0.875, 0.875, 0.1299], ["Ge", 0.9972, 0.0022, 0.0891], ["Ge", 0.2519, 0.2493, 0.0834], ["Ge", 0.9975, 0.4957, 0.0868], ["Ge", 0.2612, 0.7464, 0.0864], ["Ge", 0.5012, 0.0004, 0.0809], ["Ge", 0.7491, 0.2509, 0.0826], ["Ge", 0.5033, 0.4971, 0.0815], ["Ge", 0.7447, 0.7558, 0.0864], ["Ge", 0.1211, 0.3764, 0.0413], ["Ge", 0.375, 0.1282, 0.035], ["Ge", 0.1334, 0.8838, 0.0515], ["Ge", 0.3795, 0.6272, 0.0364], ["Ge", 0.6313, 0.3751, 0.0339], ["Ge", 0.8751, 0.1132, 0.0414], ["Ge", 0.648, 0.8861, 0.0356], ["Ge", 0.8667, 0.6232, 0.0474], ["Ge", 0.0056, 0.2295, 0.9994], ["Ge", 0.2142, 0.0122, 0.9975], ["Ge", 0.0143, 0.7433, 0.0166], ["Ge", 0.206, 0.5391, 0.9992], ["Ge", 0.5179, 0.2356, 0.989], ["Ge", 0.8221, 0.9715, 0.9835], ["Ge", 0.534, 0.7412, 0.9949], ["Ge", 0.7477, 0.5328, 0.9917], ["O", 0.5853, 0.1885, 0.553], ["Er", 0.3444, 0.6604, 0.5951], ["Er", 0.4869, 0.1544, 0.6798], ["Er", 0.318, 0.9646, 0.7615], ["N", 0.8491, 0.6862, 0.7391], ["O", 0.4374, 0.0176, 0.8964], ["N", 0.8532, 0.9309, 0.7176], ["O", 0.6043, 0.1208, 0.9695], ["Er", 0.34, 0.8226, 0.6772], ["Er", 0.1303, 0.1656, 0.5112], ["O", 0.7067, 0.5291, 0.5417], ["N", 0.0916, 0.2819, 0.6234], ["N", 0.3353, 0.0196, 0.6911], ["O", 0.5173, 0.4859, 0.479], ["Ti", 0.861, 0.3674, 0.9171], ["Er", 0.0565, 0.8472, 0.6344], ["N", 0.81, 0.3422, 0.7153], ["O", 0.9429, 0.1596, 0.5342], ["N", 0.1, 0.6526, 0.9816], ["O", 0.5512, 0.0579, 0.6244], ["N", 0.7229, 0.3306, 0.4901], ["O", 0.9803, 0.115, 0.8506], ["O", 0.7575, 0.0337, 0.5843], ["N", 0.4822, 0.0116, 0.7997], ["Ti", 0.7801, 0.3151, 0.6587], ["O", 0.1116, 0.3462, 0.5276], ["Er", 0.07, 0.1976, 0.9057], ["N", 0.9408, 0.8695, 0.817], ["O", 0.4996, 0.814, 0.9461], ["Er", 0.5872, 0.6837, 0.897], ["N", 0.3572, 0.275, 0.6484], ["N", 0.8286, 0.9832, 0.9279], ["Er", 0.3415, 0.3967, 0.9084], ["O", 0.4511, 0.831, 0.6231], ["Er", 0.8644, 0.2718, 0.8253], ["O", 0.2555, 0.0532, 0.5465], ["Er", 0.5287, 0.6443, 0.7428], ["N", 0.1558, 0.9206, 0.8705], ["O", 0.7584, 0.8191, 0.5479], ["O", 0.7103, 0.5904, 0.8607], ["N", 0.992, 0.3822, 0.8822], ["Ti", 0.1264, 0.2091, 0.7706], ["O", 0.2048, 0.6054, 0.7889], ["N", 0.5821, 0.1345, 0.4578], ["O", 0.5113, 0.7102, 0.5558], ["N", 0.0387, 0.0294, 0.6584], ["Er", 0.3322, 0.868, 0.9037], ["Er", 0.1512, 0.8697, 0.5349], ["O", 0.6921, 0.6831, 0.6144], ["O", 0.7957, 0.2717, 0.5937], ["O", 0.6388, 0.6368, 0.9689], ["Er", 0.6147, 0.4257, 0.8455], ["O", 0.1065, 0.1165, 0.9743], ["O", 0.2153, 0.4707, 0.9502], ["O", 0.2741, 0.1812, 0.4668], ["N", 0.5602, 0.2448, 0.742], ["Er", 0.8189, 0.9868, 0.8521], ["Ti", 0.9284, 0.0673, 0.6978], ["Er", 0.2606, 0.3361, 0.5877], ["O", 0.003, 0.9465, 0.5753], ["O", 0.3774, 0.7661, 0.7387], ["O", 0.4611, 0.3178, 0.9489], ["N", 0.2854, 0.7491, 0.4971], ["Er", 0.8092, 0.701, 0.8196], ["Er", 0.9575, 0.1358, 0.6055], ["O", 0.6428, 0.7547, 0.6973], ["Er", 0.8698, 0.6721, 0.5696], ["Er", 0.9317, 0.4879, 0.7492], ["Er", 0.6246, 0.8762, 0.5923], ["Er", 0.4319, 0.1094, 0.5097], ["Er", 0.4818, 0.8012, 0.4979], ["O", 0.0323, 0.722, 0.5389], ["O", 0.9317, 0.8462, 0.9842], ["N", 0.4893, 0.4939, 0.5932], ["Er", 0.3618, 0.1367, 0.851], ["O", 0.9362, 0.6938, 0.6326], ["O", 0.3846, 0.4923, 0.7248], ["N", 0.9317, 0.2656, 0.9528], ["N", 0.9237, 0.497, 0.4826], ["O", 0.6228, 0.2853, 0.6484], ["N", 0.0454, 0.1187, 0.7359], ["Er", 0.4589, 0.4438, 0.6622], ["O", 0.1903, 0.5911, 0.8735], ["O", 0.3773, 0.2851, 0.5364], ["O", 0.8415, 0.4612, 0.6452], ["N", 0.4355, 0.7691, 0.8527], ["O", 0.7492, 0.4069, 0.7916], ["N", 0.8513, 0.8876, 0.4598], ["Er", 0.3963, 0.3551, 0.7727], ["Er", 0.363, 0.5955, 0.8318], ["Er", 0.0498, 0.5647, 0.922], ["O", 0.8415, 0.5104, 0.9472], ["O", 0.8358, 0.1586, 0.6603], ["O", 0.2978, 0.3992, 0.8303], ["Er", 0.1148, 0.4543, 0.83], ["O", 0.1335, 0.5965, 0.4544], ["O", 0.4858, 0.9477, 0.5465], ["Er", 0.099, 0.7336, 0.8344], ["O", 0.6477, 0.7161, 0.465], ["Ti", 0.6667, 0.1607, 0.5977], ["N", 0.2117, 0.102, 0.8049], ["O", 0.9905, 0.7238, 0.8934], ["Er", 0.7801, 0.6294, 0.6715], ["O", 0.7401, 0.1251, 0.8127], ["O", 0.9583, 0.4995, 0.5695], ["O", 0.241, 0.273, 0.7386], ["O", 0.0642, 0.5114, 0.7022], ["O", 0.3401, 0.6221, 0.6591], ["O", 0.0529, 0.9886, 0.4861], ["O", 0.2279, 0.8349, 0.5999], ["O", 0.4289, 0.9531, 0.4613], ["N", 0.6438, 0.7815, 0.7834], ["Er", 0.8873, 0.346, 0.5348], ["Ti", 0.0923, 0.9904, 0.8252], ["Er", 0.1019, 0.5435, 0.525], ["N", 0.6635, 0.8666, 0.8669], ["Er", 0.368, 0.9906, 0.5999], ["O", 0.9727, 0.5884, 0.8098], ["Er", 0.1878, 0.1781, 0.6781], ["O", 0.2045, 0.5252, 0.5862], ["O", 0.2475, 0.2351, 0.8938], ["O", 0.211, 0.9135, 0.9553], ["Er", 0.544, 0.3709, 0.5349], ["Ti", 0.6735, 0.3739, 0.7405], ["O", 0.158, 0.8728, 0.7856], ["N", 0.5068, 0.2524, 0.8263], ["Ti", 0.6035, 0.5984, 0.5781], ["O", 0.7524, 0.3152, 0.8788], ["Er", 0.0057, 0.8319, 0.7434], ["Er", 0.7234, 0.5273, 0.4747], ["Ti", 0.5501, 0.8639, 0.8243], ["Er", 0.8656, 0.968, 0.5288], ["Ti", 0.5825, 0.1489, 0.7929], ["Er", 0.0231, 0.8808, 0.9248], ["O", 0.5088, 0.515, 0.7946], ["O", 0.6241, 0.5018, 0.7046], ["O", 0.4761, 0.5227, 0.8835], ["O", 0.0193, 0.3369, 0.7875], ["Er", 0.0343, 0.4741, 0.6322], ["Ti", 0.7402, 0.8152, 0.7361], ["Er", 0.606, 0.9825, 0.9254], ["Er", 0.2263, 0.6032, 0.7212], ["O", 0.1453, 0.7807, 0.6946]]}, "structure_after_r2scan": {"lattice_angstrom": [[11.361, 0.0, 0.0], [0.0, 11.361, 0.0], [0.0, 0.0, 32.806]], "sites_fractional": [["Ge", 0.9767, 0.9579, 0.4436], ["Ge", 0.2876, 0.2774, 0.4302], ["Ge", 0.9943, 0.5235, 0.4404], ["Ge", 0.2387, 0.7128, 0.4509], ["Ge", 0.5089, 0.0294, 0.4273], ["Ge", 0.6941, 0.2387, 0.4517], ["Ge", 0.4517, 0.4426, 0.434], ["Ge", 0.7506, 0.7889, 0.437], ["Ge", 0.1157, 0.3793, 0.3966], ["Ge", 0.371, 0.1325, 0.3838], ["Ge", 0.1288, 0.8622, 0.3964], ["Ge", 0.372, 0.619, 0.3946], ["Ge", 0.622, 0.37, 0.3902], ["Ge", 0.8685, 0.13, 0.3995], ["Ge", 0.6244, 0.8871, 0.3878], ["Ge", 0.8683, 0.6384, 0.3932], ["Ge", 0.9972, 0.2482, 0.3509], ["Ge", 0.2435, 0.9946, 0.3479], ["Ge", 0.0003, 0.752, 0.3482], ["Ge", 0.2441, 0.4985, 0.3492], ["Ge", 0.5034, 0.2511, 0.3439], ["Ge", 0.7568, 0.0082, 0.3478], ["Ge", 0.4983, 0.7488, 0.3491], ["Ge", 0.7509, 0.5022, 0.3488], ["Ge", 0.125, 0.125, 0.303], ["Ge", 0.375, 0.375, 0.303], ["Ge", 0.125, 0.625, 0.303], ["Ge", 0.375, 0.875, 0.303], ["Ge", 0.625, 0.125, 0.303], ["Ge", 0.875, 0.375, 0.303], ["Ge", 0.625, 0.625, 0.303], ["Ge", 0.875, 0.875, 0.303], ["Ge", 0.0, 0.0, 0.2597], ["Ge", 0.25, 0.25, 0.2597], ["Ge", 0.0, 0.5, 0.2597], ["Ge", 0.25, 0.75, 0.2597], ["Ge", 0.5, 0.0, 0.2597], ["Ge", 0.75, 0.25, 0.2597], ["Ge", 0.5, 0.5, 0.2597], ["Ge", 0.75, 0.75, 0.2597], ["Ge", 0.125, 0.375, 0.2164], ["Ge", 0.375, 0.125, 0.2164], ["Ge", 0.125, 0.875, 0.2164], ["Ge", 0.375, 0.625, 0.2164], ["Ge", 0.625, 0.375, 0.2164], ["Ge", 0.875, 0.125, 0.2164], ["Ge", 0.625, 0.875, 0.2164], ["Ge", 0.875, 0.625, 0.2164], ["Ge", 0.0, 0.25, 0.1731], ["Ge", 0.25, 0.0, 0.1731], ["Ge", 0.0, 0.75, 0.1731], ["Ge", 0.25, 0.5, 0.1731], ["Ge", 0.5, 0.25, 0.1731], ["Ge", 0.75, 0.0, 0.1731], ["Ge", 0.5, 0.75, 0.1731], ["Ge", 0.75, 0.5, 0.1731], ["Ge", 0.125, 0.125, 0.1299], ["Ge", 0.375, 0.375, 0.1299], ["Ge", 0.125, 0.625, 0.1299], ["Ge", 0.375, 0.875, 0.1299], ["Ge", 0.625, 0.125, 0.1299], ["Ge", 0.875, 0.375, 0.1299], ["Ge", 0.625, 0.625, 0.1299], ["Ge", 0.875, 0.875, 0.1299], ["Ge", 0.9984, 0.001, 0.0891], ["Ge", 0.2517, 0.2478, 0.0838], ["Ge", 0.9981, 0.4942, 0.0865], ["Ge", 0.2625, 0.7462, 0.0866], ["Ge", 0.5021, 0.9998, 0.0809], ["Ge", 0.7503, 0.2489, 0.0827], ["Ge", 0.5045, 0.4962, 0.0821], ["Ge", 0.7446, 0.7554, 0.0867], ["Ge", 0.1223, 0.3734, 0.041], ["Ge", 0.3735, 0.1257, 0.035], ["Ge", 0.1326, 0.8805, 0.0513], ["Ge", 0.3798, 0.6247, 0.0366], ["Ge", 0.6305, 0.372, 0.034], ["Ge", 0.8766, 0.1112, 0.0409], ["Ge", 0.6486, 0.8852, 0.0349], ["Ge", 0.8681, 0.625, 0.0475], ["Ge", 0.006, 0.2275, 0.9989], ["Ge", 0.2112, 0.0085, 0.9972], ["Ge", 0.0159, 0.7416, 0.0158], ["Ge", 0.2087, 0.5351, 0.9999], ["Ge", 0.5161, 0.2318, 0.9893], ["Ge", 0.8224, 0.967, 0.9834], ["Ge", 0.5348, 0.7394, 0.9955], ["Ge", 0.7465, 0.5332, 0.9934], ["O", 0.5848, 0.1862, 0.5557], ["Er", 0.3408, 0.6578, 0.599], ["Er", 0.488, 0.1535, 0.6822], ["Er", 0.3167, 0.9617, 0.7632], ["N", 0.8516, 0.6789, 0.7413], ["O", 0.4322, 0.0137, 0.898], ["N", 0.8628, 0.923, 0.7211], ["O", 0.5984, 0.113, 0.9706], ["Er", 0.3347, 0.8246, 0.6794], ["Er", 0.131, 0.1633, 0.5176], ["O", 0.697, 0.5245, 0.545], ["N", 0.1024, 0.2759, 0.624], ["N", 0.3365, 0.0201, 0.6951], ["O", 0.5141, 0.4761, 0.4822], ["Ti", 0.8662, 0.3714, 0.9176], ["Er", 0.0558, 0.8431, 0.6353], ["N", 0.8119, 0.346, 0.7177], ["O", 0.9444, 0.1539, 0.5394], ["N", 0.1013, 0.6457, 0.983], ["O", 0.5493, 0.0546, 0.6272], ["N", 0.7223, 0.3308, 0.4941], ["O", 0.9775, 0.1142, 0.8538], ["O", 0.7573, 0.0282, 0.5884], ["N", 0.4797, 0.0134, 0.8017], ["Ti", 0.7855, 0.3115, 0.6606], ["O", 0.0899, 0.3448, 0.5227], ["Er", 0.0731, 0.2029, 0.905], ["N", 0.9392, 0.8654, 0.8221], ["O", 0.4986, 0.811, 0.9467], ["Er", 0.5836, 0.6832, 0.8963], ["N", 0.3627, 0.2784, 0.655], ["N", 0.8228, 0.9793, 0.9284], ["Er", 0.3466, 0.3931, 0.9078], ["O", 0.4504, 0.8277, 0.6269], ["Er", 0.863, 0.2704, 0.8264], ["O", 0.2601, 0.0442, 0.5492], ["Er", 0.5274, 0.6456, 0.7441], ["N", 0.1594, 0.9174, 0.8709], ["O", 0.7607, 0.8151, 0.5534], ["O", 0.709, 0.594, 0.8611], ["N", 0.001, 0.387, 0.8842], ["Ti", 0.1302, 0.2107, 0.7723], ["O", 0.2046, 0.6075, 0.7895], ["N", 0.5752, 0.1385, 0.4613], ["O", 0.504, 0.7072, 0.5597], ["N", 0.0461, 0.0231, 0.6608], ["Er", 0.33, 0.8647, 0.9034], ["Er", 0.1516, 0.8658, 0.5389], ["O", 0.6865, 0.6755, 0.6179], ["O", 0.801, 0.2659, 0.5969], ["O", 0.6368, 0.6341, 0.9698], ["Er", 0.617, 0.4294, 0.8458], ["O", 0.1091, 0.117, 0.9746], ["O", 0.2269, 0.4728, 0.9501], ["O", 0.272, 0.1814, 0.4725], ["N", 0.5595, 0.2469, 0.7446], ["Er", 0.8161, 0.9868, 0.8539], ["Ti", 0.9372, 0.06, 0.7], ["Er", 0.2793, 0.3383, 0.5958], ["O", 0.0077, 0.9456, 0.5786], ["O", 0.3772, 0.7682, 0.7398], ["O", 0.4614, 0.3164, 0.9496], ["N", 0.2884, 0.7498, 0.501], ["Er", 0.8109, 0.699, 0.8196], ["Er", 0.9635, 0.1336, 0.609], ["O", 0.6453, 0.7486, 0.6997], ["Er", 0.8682, 0.6663, 0.5736], ["Er", 0.9352, 0.4851, 0.7498], ["Er", 0.6249, 0.8724, 0.5964], ["Er", 0.4296, 0.106, 0.5142], ["Er", 0.4836, 0.8015, 0.5026], ["O", 0.0344, 0.7181, 0.5467], ["O", 0.9397, 0.8494, 0.9835], ["N", 0.4809, 0.4873, 0.5968], ["Er", 0.3603, 0.1317, 0.8522], ["O", 0.9268, 0.6995, 0.6354], ["O", 0.3846, 0.4948, 0.7279], ["N", 0.9331, 0.2613, 0.952], ["N", 0.9154, 0.5087, 0.4873], ["O", 0.6289, 0.2757, 0.6512], ["N", 0.0516, 0.123, 0.7364], ["Er", 0.46, 0.4474, 0.6673], ["O", 0.1944, 0.5922, 0.8735], ["O", 0.3758, 0.2801, 0.5421], ["O", 0.8485, 0.4588, 0.6481], ["N", 0.4368, 0.7658, 0.8535], ["O", 0.7491, 0.4043, 0.7941], ["N", 0.8515, 0.883, 0.4655], ["Er", 0.3978, 0.3561, 0.7742], ["Er", 0.3624, 0.5933, 0.8323], ["Er", 0.064, 0.5633, 0.9219], ["O", 0.8405, 0.5073, 0.95], ["O", 0.8497, 0.1598, 0.6644], ["O", 0.2963, 0.4027, 0.8297], ["Er", 0.1155, 0.4588, 0.8295], ["O", 0.1292, 0.5987, 0.4603], ["O", 0.4903, 0.9438, 0.5505], ["Er", 0.0986, 0.733, 0.8352], ["O", 0.6462, 0.7153, 0.4701], ["Ti", 0.6673, 0.1577, 0.6005], ["N", 0.2098, 0.1, 0.8071], ["O", 0.0016, 0.7214, 0.8963], ["Er", 0.7803, 0.624, 0.6731], ["O", 0.7391, 0.1267, 0.8153], ["O", 0.9564, 0.493, 0.573], ["O", 0.2463, 0.2716, 0.7409], ["O", 0.0679, 0.5077, 0.7039], ["O", 0.3407, 0.621, 0.6624], ["O", 0.0542, 0.9862, 0.491], ["O", 0.2293, 0.831, 0.603], ["O", 0.4334, 0.953, 0.467], ["N", 0.6455, 0.7788, 0.7849], ["Er", 0.8916, 0.3406, 0.5366], ["Ti", 0.091, 0.9869, 0.8265], ["Er", 0.0962, 0.5375, 0.5297], ["N", 0.6592, 0.8708, 0.8682], ["Er", 0.3718, 0.9832, 0.6019], ["O", 0.9746, 0.5902, 0.8109], ["Er", 0.1939, 0.1719, 0.6815], ["O", 0.2028, 0.5194, 0.5898], ["O", 0.2513, 0.2341, 0.8944], ["O", 0.2088, 0.9111, 0.9548], ["Er", 0.5434, 0.3654, 0.538], ["Ti", 0.6747, 0.3752, 0.7426], ["O", 0.1534, 0.8712, 0.7863], ["N", 0.5036, 0.2535, 0.8299], ["Ti", 0.5955, 0.5936, 0.5817], ["O", 0.7582, 0.3224, 0.8788], ["Er", 0.0089, 0.8173, 0.7437], ["Er", 0.7194, 0.5285, 0.4803], ["Ti", 0.5495, 0.8639, 0.8254], ["Er", 0.8677, 0.9643, 0.5349], ["Ti", 0.5803, 0.1512, 0.7958], ["Er", 0.0227, 0.883, 0.9229], ["O", 0.51, 0.5151, 0.7958], ["O", 0.6217, 0.5021, 0.7069], ["O", 0.4769, 0.5219, 0.8835], ["O", 0.0195, 0.3366, 0.7901], ["Er", 0.0391, 0.4623, 0.6334], ["Ti", 0.7435, 0.8091, 0.7377], ["Er", 0.5996, 0.9774, 0.9261], ["Er", 0.2275, 0.6016, 0.722], ["O", 0.1445, 0.7755, 0.6955]]}, "definitions": "The barrier for holes is the channel's valence edge less the insulator's, and that for electrons is the insulator's conduction edge less the channel's. By our own rule, the glass's valence edge passes over one filled level for every 20 anions, which in oxides usually puts it 0.2 to 0.7 eV under the highest, and with nitrogen can put it further. Its conduction edge passes over up to as many empty levels that are spread over fewer than ten atoms.", "notes_on_the_results": {"why_null": "Most of this design's stacks have no gap, so charge can cross their interfaces and pin the line-up. The mean barriers are left null, as are those of each stack with no gap."}, "run_times": ["r²SCAN and HSE06 on the channel's crystal in our DFT code (8 atoms): 44 s on 16 vCPUs (Intel Xeon).", "melt, quench and vibrations of the glass with PET-MAD, 6 runs (103 atoms): 1,986 to 2,089 s each on 4 vCPUs (AMD EPYC).", "r²SCAN relaxation of the glass in our DFT code, 6 runs (103 atoms): 227 to 1,022 s each on 16 vCPUs (AMD EPYC, Intel Xeon).", "levels of the glass in our DFT code, once with HSE06 and twice with dielectric-dependent PBE0, 6 runs (103 atoms): 323 to 1,323 s each on 16 vCPUs (AMD EPYC, Intel Xeon).", "melt and quench of the insulator on the channel with PET-MAD, 10 runs (231 atoms): 591 to 1,296 s each on 16 vCPUs (AMD EPYC, Intel Xeon).", "r²SCAN relaxation of the stack in our DFT code, 10 runs (231 atoms): 467 to 836 s each on 16 vCPUs (AMD EPYC, Intel Xeon)."]}